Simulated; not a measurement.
{"formula": "NpS2Br2", "space_group": "C2/m", "property": "band gap", "method": {"name": "HSE06, without phonons or spin–orbit coupling", "program": "dft", "known_error": "We have no test on such magnets, and in our tests on four magnetic dioxides of actinides HSE06 missed the measured gap by 0.3 eV on average."}, "notes": ["Whether the gap is direct is judged in the zone of the magnetic cell, which is twice as large as the crystal's primitive cell and folds its bands.", "Spin–orbit coupling, which is left out, splits a partly filled f shell, and may change this gap markedly.", "The remaining notes are on the crystal's structure and ground state.", "A partly filled 5f shell has several states in r²SCAN, and a calculation can end in one that is up to 0.1 eV per atom above the lowest, with another gap and another ranking of the magnetic orders.", "The ground state's moments on neptunium are the spins alone, without the orbital moments that spin–orbit coupling brings. The real moments on neptunium, and their order, may be quite different, or they may vanish.", "r²SCAN puts the filled 5f levels of neptunium too high and the empty ones too low, so the real gap may be much wider than r²SCAN's, as it was by 1.5 to 2 eV in our tests of three dioxides.", "r²SCAN+rVV10 can choose the wrong magnetic order, or give one to a crystal that really has none."], "caution": "The crystal's structure or ground state is in some doubt; see the notes after the results.", "values": {"band_gap_eV": 2.04, "gap_type": "indirect", "least_direct_gap_eV": 2.08, "band_gap_with_spin_orbit_eV": null}, "structure": {"cell": {"a": 7.076, "b": 12.891, "c": 6.97, "beta": 112.5}, "sites": [["Np", "4g", 0, 0.145, 0], ["S", "4i", 0.1184, 0, 0.3146], ["S", "4i", 0.3085, 0, 0.1551], ["Br", "8j", 0.2415, 0.1942, 0.753]], "relaxed_in": "r²SCAN+rVV10", "starting_structure": "a calculated one from the Alexandria database"}, "ground_state": {"method": "r²SCAN+rVV10", "program": "dft", "energy_above_hull_meV_per_atom": 33, "band_gap_eV": 1.03, "band_gap_with_spin_orbit_eV": 0.96, "magnetic_order": "antiferromagnetic"}, "notes_on_the_results": {"notes": ["HSE06 with spin–orbit coupling isn't set up here for magnets. The change that the coupling makes in r²SCAN+rVV10 would leave a gap of 1.98 eV, but what it does to this partly filled shell there needn't hold in HSE06.", "The remaining notes are on the crystal's structure and ground state.", "In its magnetic order, a distortion strains the crystal by up to 0.3% and shifts atoms by up to 0.03 Å, which is averaged out in the structure that is given."]}, "run_times": {"this_property": ["HSE06 single point with band energies, 2 runs (20 atoms, 18 k-points, bands at 7 k-points, spin-polarised): 9.2 to 23 min each on 32 vCPUs (AMD EPYC).", "PBEsol+U single point, 2 runs (20 atoms, 4 k-points, spin-polarised): 28 to 81 s each on 4 vCPUs.", "PBEsol+U search for the lowest filling of the orbitals (20 atoms, 4 k-points, spin-polarised, light settings): 4.3 min on 4 vCPUs (Intel Xeon).", "Together these used 18 vCPU-hours."]}}